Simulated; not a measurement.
{"property": "binding energies and charge levels of a defect pair", "host": "silicon", "formula": "Si", "space_group": "Fd-3m", "defect": "In on a site of Si next to Se on a site of Si", "symbol": "In_Si–Se_Si", "method": "The defects' values and the gaps are calculated by DFT, and not measured. The main ones are the hybrid HSE06's, with r²SCAN's beside them where those were obtained. The program is the DFT code, a plane-wave PAW code, at 420 eV, with one mean-value k-point in each supercell. In every functional the cell is held at r²SCAN's lattice, and the host's sites and the distances between them are r²SCAN's. At each charge r²SCAN relaxed many starts in the small cell (sites, bonds made or broken, spins and random moves), and the best of those in the main cell. HSE06 then relaxed the best few at the charges that might be stable, with further starts where a carrier might settle on one atom. In the main cell the lowest states' energies add r²SCAN's change from that k-point to a 2×2×2 mesh. Charged cells have Kumagai and Oba's correction (Phys. Rev. B 89, 195205), by our own code, with the static permittivity. Band edges are the perfect crystal's in the same functional, a hybrid's from a coarse mesh plus r²SCAN's change to a fine one, and they aren't shifted to the measured gap. As a check of the size, r²SCAN's lowest structures were relaxed again in the large cell. There is no spin–orbit coupling, dispersion term or vibrational energy. Each run's spin is collinear and fixed. Open shells with no net spin were tried only on dangling bonds in a covalent crystal, or where some moments had turned over by themselves. Holes on separate anions were mostly tried only with parallel spins, so their net spin is undecided.", "known_error": "Against 60 measured levels of pairs, most of them in Si and none a deep one in an oxide, this method's HSE06 missed by 0.09 eV on average and by at most 0.42, so close levels or spins may be in the wrong order, and 14 of the 60 came out metastable or at or beyond a band's edge. Against 18 measured binding energies HSE06 missed by 0.21 eV on average and by at most 0.74, nearly always binding too strongly. Other functionals' values weren't checked against measurements. Levels in wide-gap oxides and nitrides are probably less sure, since they move with the share of exact exchange. The large cell moved about 95% of r²SCAN's levels and bindings by 0.09 eV or less, though it tends to move a layered host's further. Searching 61 defects again, with three times the random moves, found a lower state in HSE06 for 5 of them, by 0.2 to 0.5 eV, and at 7 of 183 stable charges.", "definitions": "The two parts are nearest neighbours of their kinds of site, and an interstitial lies beside its partner or on an atom beside it. A binding energy is the separate parts' energy less the pair's, so it's positive where they attract. At a fixed charge the parts share it in the cheapest way that their counted states allow, which may leave a hole (h⁺) or an electron (e⁻) to the crystal. At a given Fermi level each has its own stable charge, and electrons come and go at that level. A neutral defect is the lowest of its neutral state and its charged ones with their carriers given to the crystal, at the band's edge or self-trapped. Each charge has the lowest sites, shape and spin that were found for it, so a level may join states on unlike sites. Levels are thermodynamic. Stable charges, structures and unlabelled values are HSE06's. A level at or just beyond an edge is of a localised state, and may lie inside the real gap, above all where HSE06's is too narrow. Another functional's values are for the same charges, from its own valence band, and may lie outside its own gap. They're left out where no such state was obtained in it, or its lowest isn't counted. A state isn't counted if a carrier has over 30% of its weight spread on the far half of the atoms, so shallow, hydrogen-like levels are missing, and such a donor or acceptor shows as charged across the gap. Nor is one in which the host breaks down at an extreme charge, by joining its anions with more holes than the parts bring or by further atoms leaving their sites, though most that have a milder charge's shape do count, as do most pairs with v_O at +2. Such states weren't searched in full. A state's energy is its cell's less the perfect cell's, with its electrons exchanged at the valence band's top and no reservoir for its atoms. Its nearest atoms are in Å from its middle. An atom's moment is the spin in its share of the cell, which can be a neighbour's dangling bond's. A small v is a vacancy.", "notes_with_values_in_HSE06_unless_they_name_another_method": [], "band_gap_eV": {"HSE06": 1.14, "r2SCAN": 0.77}, "binding_energies": {"at_fixed_charge": [{"reaction": "In_Si(-1) + Se_Si(+2) → In_Si–Se_Si(+1)", "binding_eV": {"HSE06": 1.59, "r2SCAN": 1.56, "r2SCAN_in_the_large_cell": 1.56}}, {"reaction": "In_Si(-1) + Se_Si(+1) → In_Si–Se_Si(0)", "binding_eV": {"HSE06": 1.19, "r2SCAN": 1.17, "r2SCAN_in_the_large_cell": 1.18}}], "by_fermi_level_in_HSE06": [{"fermi_level": "the valence band's top", "reaction": "In_Si(0) + Se_Si(+2) + e⁻ → In_Si–Se_Si(+1)", "binding_eV": {"HSE06": 1.45}}, {"fermi_level": "mid-gap", "reaction": "In_Si(-1) + Se_Si(+1) → In_Si–Se_Si(+1) + e⁻", "binding_eV": {"HSE06": 1.56}}, {"fermi_level": "the conduction band's bottom", "reaction": "In_Si(-1) + Se_Si(0) → In_Si–Se_Si(0) + e⁻", "binding_eV": {"HSE06": 0.95}}], "between_neutral_defects_in_HSE06": {"binding_eV": {"HSE06": 1.96}, "with_their_carriers_in_the_crystal": []}, "further_apart_in_r2SCAN": {"charge": 1, "about": "Some pairings beyond nearest neighbours, on the nearest pair's kinds of site, each relaxed once at its spin, with no search. A negative energy means that it's bound more strongly.", "pairings": [{"sites_apart_Å": 3.85, "energy_above_the_nearest_pair_eV": {"r2SCAN": 0.96}}, {"sites_apart_Å": 4.52, "energy_above_the_nearest_pair_eV": {"r2SCAN": 1.05}}, {"sites_apart_Å": 5.45, "energy_above_the_nearest_pair_eV": {"r2SCAN": 1.13}}]}}, "stable_charges_in_HSE06": [1, 0], "charge_transition_levels": [{"transition": "(+1/0)", "above_valence_band_eV": {"HSE06": 0.94, "r2SCAN": 0.61, "r2SCAN_in_the_large_cell": 0.6}, "below_conduction_band_in_HSE06_eV": 0.21}], "levels_at_or_just_beyond_an_edge_in_HSE06": [{"transition": "(0/-1)", "above_valence_band_eV": {"HSE06": 1.23, "r2SCAN": 0.9, "r2SCAN_in_the_large_cell": 0.85}, "below_conduction_band_in_HSE06_eV": -0.09}], "parts_alone": {"In_Si": {"stable_charges_in_HSE06": [0, -1], "charge_transition_levels": [{"transition": "(0/-1)", "above_valence_band_eV": {"HSE06": 0.14}, "below_conduction_band_in_HSE06_eV": 1.01}]}, "Se_Si": {"stable_charges_in_HSE06": [2, 1, 0], "charge_transition_levels": [{"transition": "(+2/+1)", "above_valence_band_eV": {"HSE06": 0.54, "r2SCAN": 0.22, "r2SCAN_in_the_large_cell": 0.22}, "below_conduction_band_in_HSE06_eV": 0.61}, {"transition": "(+1/0)", "above_valence_band_eV": {"HSE06": 0.9, "r2SCAN": 0.58, "r2SCAN_in_the_large_cell": 0.57}, "below_conduction_band_in_HSE06_eV": 0.24}]}}, "states": [{"method": "HSE06, with r²SCAN's change to the finer mesh in its energy", "charge": 1, "stable_for_fermi_levels_eV": [0.0, 0.94], "net_spin_μB": 0, "structure": "One In lies on a 4-fold site of Si, with 3 Si at 2.50 Å and 1 Se at 2.76 Å. One Se lies on a 4-fold site of Si, with 3 Si at 2.45 Å and 1 In at 2.76 Å. Those two atoms are 2.76 Å apart.", "energy_eV": {"HSE06": -9799.0}, "of_which_Kumagai_Oba_correction_eV": 0.165, "nearest_atoms": ["In -0.80 0.80 0.80", "Se 0.80 -0.80 -0.80", "Si 2.15 -2.15 0.73", "Si -0.73 -2.15 -2.15", "Si 2.15 0.73 -2.16", "Si 0.84 2.14 2.14", "Si -2.14 2.14 -0.84", "Si -2.14 -0.84 2.14"]}, {"method": "HSE06, with r²SCAN's change to the finer mesh in its energy", "charge": 0, "stable_for_fermi_levels_eV": [0.94, 1.14], "net_spin_μB": 1, "structure": "One Se lies on a 4-fold site of Si, with 3 Si at 2.47 to 2.48 Å and 1 In at 2.73 Å. One In lies on a 4-fold site of Si, with 3 Si at 2.51 Å and 1 Se at 2.73 Å. Those two atoms are 2.73 Å apart. Its largest moments, in μB, are 0.13 on Si, 0.13 on Si and 0.13 on Si.", "energy_eV": {"HSE06": -9798.062}, "of_which_Kumagai_Oba_correction_eV": 0, "nearest_atoms": ["Se -0.79 -0.79 0.79", "In 0.79 0.79 -0.79", "Si -2.12 -2.12 -0.82", "Si -2.12 0.82 2.12", "Si 0.82 -2.12 2.12", "Si -0.79 2.17 -2.17", "Si 2.17 -0.79 -2.17", "Si 2.17 2.17 0.79"]}, {"method": "HSE06, with r²SCAN's change to the finer mesh in its energy", "charge": -1, "stable_for_fermi_levels_eV": null, "net_spin_μB": 0, "structure": "One Se lies on a 4-fold site of Si, with 3 Si at 2.49 to 2.50 Å and 1 In at 2.72 Å. One In lies on a 4-fold site of Si, with 3 Si at 2.51 Å and 1 Se at 2.72 Å. Those two atoms are 2.72 Å apart.", "energy_eV": {"HSE06": -9796.829}, "of_which_Kumagai_Oba_correction_eV": 0.018}], "search": {"charges_tried": [-3, -2, -1, 0, 1, 2, 3], "r2SCAN_relaxations_in_the_small_cell": 308, "r2SCAN_relaxations_in_the_main_cell": 8, "HSE06_relaxations": 3}, "host_crystal": {"lattice": "relaxed in r²SCAN", "primitive_cell_Å": ["0.0000 2.7221 -2.7221", "-2.7221 -2.7221 0.0000", "0.0000 2.7221 2.7221"], "atoms_Å": ["Si -2.0415 0.6805 -2.0416", "Si -0.6805 2.0416 2.0416"], "static_permittivity_in_r2SCAN_xx_yy_zz": [11.7, 11.7, 11.7], "supercells": {"small": {"atoms": 64, "nearest_image_Å": 10.9}, "main": {"atoms": 216, "nearest_image_Å": 16.3, "matrix": [[-3, -6, -3], [-3, 0, 3], [-3, 0, -3]], "k_point": [0.23, -0.23, -0.25]}, "large": {"atoms": 512, "nearest_image_Å": 21.8}}}, "run_times": ["search of many r²SCAN relaxations, four at a time, in the small cell, 11 runs (64 atoms): 436 to 871 s each on 16 vCPUs (AMD EPYC).", "r²SCAN relaxation, in the main cell, 12 runs: 70 to 265 s each on 8 vCPUs (AMD EPYC, Intel Xeon).", "HSE06 band edges, in the primitive cell (2 atoms): 7 s on 32 vCPUs (AMD EPYC).", "r²SCAN band edges, in the primitive cell, 2 runs (2 atoms): 6 to 14 s each on 32 vCPUs (AMD EPYC).", "HSE06 relaxation, in the main cell, 4 runs: 7 to 17 s each on one H100.", "r²SCAN single point, in the main cell on 2×2×2 k-points, 10 runs: 87 to 313 s each on 16 vCPUs (AMD EPYC).", "r²SCAN single point, in the main cell, 3 runs: 56 to 183 s each on 8 vCPUs (AMD EPYC, Intel Xeon).", "r²SCAN relaxation, in the large cell: 113 s on 32 vCPUs (AMD EPYC).", "r²SCAN relaxation, in the large cell, 3 runs: 10 to 16 s each on one H100."]}